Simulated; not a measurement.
{"formula": "Hf2Ni4ZnIn", "space_group": "P-3m1", "property": "optical response and colour of a metal", "method": {"name": "r²SCAN", "program": "dft", "known_error": "In our tests on 21 metals, its reflectance near 633 nm missed the measured one by 4 percentage points in the median, but by 19 to 28 in copper, TiN and AuAl₂, and in an earlier test by 38 in VN."}, "notes": ["The spectrum is that of independent particles, without local fields or spin–orbit coupling. The free electrons' damping isn't calculated, but taken as 0.1 eV. The transitions between bands are smeared by 0.1 eV, and their lifetimes, which would smooth peaks and dips, are left out.", "A reflectance is a flat surface's at normal incidence, and the colour is that of its mirror reflection in daylight. They and ε are means over polarisations. The film is free-standing and has that mean ε, and the sunlight is AM1.5G. The sphere is far smaller than the wavelength, and a value for a range is a mean over photon energy. The dip is the lowest clear local minimum from 390 to 750 nm, and its place is only rough.", "The lowest plasmon is taken as the first energy at which ε₁ rises through zero with an ε₂ under 2, or under 5 if that zero is sharp. The strongest peak of energy loss can lie far higher. Over 8 eV ε₁ often grazes zero, so the plasmon can be many eV wide, and another zero could have counted. Its energy hasn't been tested against measurement."], "values": {"unscreened_plasma_energy_of_free_electrons_eV": 4.68, "least_unscreened_plasma_energy_over_polarisations_eV": 4.4, "polarisation_of_plasmon_and_onset": "none, as they are those of the mean ε", "lowest_plasmon_eV": 14.16, "interband_onset_eV": null, "reflectance_percent": {"450 nm": 44, "550 nm": 42, "633 nm": 48, "650 nm": 49}, "permittivity_at_633_nm": {"ε1": -0.43, "ε2": 14}, "dip_in_reflectance": {"wavelength_nm": 520, "reflectance_percent": 40}, "interband_ε2": {"0.5 eV": 44, "0.75 eV": 31, "1 eV": 23, "1.25 eV": 23, "1.5 eV": 19, "2 eV": 13, "3 eV": 13, "5 eV": 8.7}, "plasmonic_quality_−ε1/ε2_at_633_nm": 0.03, "colour_CIELAB": {"L*": 72, "a*": 6, "b*": -1, "C*": 6}, "sunlight_absorbed_by_an_opaque_piece_percent": 45, "daylight_through_a_10_nm_film_percent": 35, "width_of_hyperbolic_range_eV": 0.0, "absorption_of_a_small_sphere_in_water_um2_per_um3": {"400 to 700 nm": 16, "700 to 1350 nm": 6.8}, "mean_interband_ε2_from_800_to_2500_nm": 27}, "structure": {"cell": {"a": 4.162, "c": 7.939}, "sites": [["Hf", "2d", "1/3", "2/3", 0.2421], ["Ni", "2d", "1/3", "2/3", 0.597], ["Ni", "2d", "1/3", "2/3", 0.9154], ["Zn", "1a", 0, 0, 0], ["In", "1b", 0, 0, 0.5]], "relaxed_in": "r²SCAN", "starting_structure": "a calculated one from the Open Quantum Materials Database"}, "ground_state": {"method": "r²SCAN", "program": "dft", "energy_above_hull_meV_per_atom": 44, "magnetic_order": "none"}, "notes_on_the_results": {"notes": ["The free electrons' plasma energy is 4.68 eV (4.8 across c and 4.4 along c). The mean ε₁ first rises through zero at 2.05 eV, but with an ε₂ of 13 that is too damped to count as a plasmon. The lowest zero that is sharp, or has little loss, is the plasmon at 14.16 eV.", "Up to 8 eV, the mean ε₂ of the transitions between bands has a local peak of 16 at 3.6 eV. It is already over 1 at 0.3 eV, the lowest energy that is looked at, so no onset is given. A clear window, in which it stays under 1 just above the plasmon, is looked for only where the plasmon lies under 5 eV.", "At 633 nm, by axis, ε is −1.3 + 14i across c and 1.2 + 13i along c. Depending on the polarisation, it reflects 50% across c and 45% along c, a contrast of 5 points.", "The absorption of a small sphere of it in water has no strong, clear peak between 0.5 and 5 eV, but rises to 57 μm² per μm³ by 5 eV. The sphere's plasmon needs ε₁ near −3.5 and a small ε₂.", "From 1.55 eV to 2.14 eV, ε₁ is negative for one polarisation and positive for another, and that is the widest of several such stretches. But to count as hyperbolic it has to be larger in size than ε₂ in both, and no such range is 0.05 eV wide. Within that stretch it comes nearest at 1.95 eV, where ε is −1.3 + 14i across c and 1.2 + 13i along c."]}, "run_times": {"this_property": ["r²SCAN single point with independent-particle optics (8 atoms, 576 k-points, 143 bands, k·p interpolation between the k-points): 1.7 min on 4 vCPUs (AMD EPYC)."]}}